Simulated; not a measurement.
{"series": "Capture at the levels of Hf_Al–Si_Al in α-Al₂O₃", "what_changes": "the charge", "about": "These values are gathered from the members' own records, and the series may have further members that aren't given here. A pair of members is compared in the methods that have both. The methods disagree on it if two put it in opposite orders, each by more than any stated margin, and it's otherwise too close to tell if one is within that margin. Signs are counted likewise. A percentage is null where the mean size is within the margin. Agreement between methods doesn't show that they're right.", "quantities": [{"quantity": "the level above the valence band, in eV", "methods_and_checks": ["DFT, in supercells of 120 to 224 sites, with the screened hybrid HSE06, r²SCAN with 1/ε∞ of exact exchange (DD-r²SCAN), the middle-range hybrid HISS and plain r²SCAN. Each has its own band edges and its own curves, along the line between the two charges' minima. A small v is a vacancy. HSE06's levels passed their lab check, missing 55 measured ones, mostly in Si, Ge and GaN, by 0.13 eV on average (10% of the gap), while HISS's and r²SCAN's failed it. HSE06's differences within a host missed by 0.14 eV, nearly their own mean size, its only three in oxides were about 0.4 eV too shallow, and no gate oxide or silicon nitride was checked."], "members": [{"member": "(+1/0)", "note": "+1 is never the stable charge.", "HSE06": 4.82, "DD-r²SCAN": 5.99, "HISS": 5.52, "r²SCAN": 4.13}, {"member": "(0/-1)", "note": "-1 is never the stable charge.", "HSE06": 7.78, "DD-r²SCAN": 8.92, "HISS": 8.6, "r²SCAN": 6.93}, {"member": "(-1/-2)", "note": "-1 is never the stable charge. Its own record has further notes.", "HSE06": 6.95, "DD-r²SCAN": 8.21, "HISS": 7.67, "r²SCAN": 6.31}], "agreement": {"margin": 0.03, "all methods": {"on_each_member's_sign": {"agree": 3, "disagree": 0}, "on_each_pair's_order": {"agree": 3, "disagree": 0}}, "DD-r²SCAN against HSE06": {"on_each_member's_sign": {"agree": 3, "disagree": 0}, "on_each_pair's_order": {"agree": 3, "disagree": 0}, "mean_difference": 1.19, "mean_absolute_difference_as_percent_of_the_mean_size": 18.3, "mean_absolute_difference_in_changes_between_members_as_percent_of_their_mean_size": 4.1}, "HISS against HSE06": {"on_each_member's_sign": {"agree": 3, "disagree": 0}, "on_each_pair's_order": {"agree": 3, "disagree": 0}, "mean_difference": 0.747, "mean_absolute_difference_as_percent_of_the_mean_size": 11.5, "mean_absolute_difference_in_changes_between_members_as_percent_of_their_mean_size": 4.1}, "r²SCAN against HSE06": {"on_each_member's_sign": {"agree": 3, "disagree": 0}, "on_each_pair's_order": {"agree": 3, "disagree": 0}, "mean_difference": -0.727, "mean_absolute_difference_as_percent_of_the_mean_size": 11.2, "mean_absolute_difference_in_changes_between_members_as_percent_of_their_mean_size": 7.1}}}, {"quantity": "the mean of the two charges' relaxation energies, in eV", "methods_and_checks": ["DFT, in supercells of 120 to 224 sites, with the screened hybrid HSE06, r²SCAN with 1/ε∞ of exact exchange (DD-r²SCAN), the middle-range hybrid HISS and plain r²SCAN. Each has its own band edges and its own curves, along the line between the two charges' minima. A small v is a vacancy. These missed their lab check: 20 in HSE06, mostly in GaN, were too large by 0.17 eV on average (53% of their mean), as an offset and not a factor, though changes within a host were good to 28%."], "members": [{"member": "(+1/0)", "note": "+1 is never the stable charge.", "HSE06": 1.76, "DD-r²SCAN": 1.87, "HISS": 1.88, "r²SCAN": 1.71}, {"member": "(0/-1)", "note": "-1 is never the stable charge. HSE06's and r²SCAN's rest on an extended curve.", "HSE06": 2.45, "DD-r²SCAN": 1.95, "HISS": 1.92, "r²SCAN": 2.34}, {"member": "(-1/-2)", "note": "-1 is never the stable charge. Its own record has further notes. r²SCAN's rests on an extended curve.", "HSE06": 2.26, "DD-r²SCAN": 2.54, "HISS": 2.56, "r²SCAN": 2.23}], "agreement": {"margin": 0.03, "all methods": {"on_each_member's_sign": {"agree": 3, "disagree": 0}, "on_each_pair's_order": {"agree": 2}}, "DD-r²SCAN against HSE06": {"on_each_member's_sign": {"agree": 3, "disagree": 0}, "on_each_pair's_order": {"agree": 2}, "mean_difference": -0.0367, "mean_absolute_difference_as_percent_of_the_mean_size": 13.8, "mean_absolute_difference_in_changes_between_members_as_percent_of_their_mean_size": 113.0}, "HISS against HSE06": {"on_each_member's_sign": {"agree": 3, "disagree": 0}, "on_each_pair's_order": {"agree": 2}, "mean_difference": -0.0367, "mean_absolute_difference_as_percent_of_the_mean_size": 14.7, "mean_absolute_difference_in_changes_between_members_as_percent_of_their_mean_size": 120.3}, "r²SCAN against HSE06": {"on_each_member's_sign": {"agree": 3, "disagree": 0}, "on_each_pair's_order": {"agree": 3, "disagree": 0}, "mean_difference": -0.0633, "mean_absolute_difference_as_percent_of_the_mean_size": 2.9, "mean_absolute_difference_in_changes_between_members_as_percent_of_their_mean_size": 11.6}}}, {"quantity": "the classical barrier to capturing an electron, in eV, where the level is in the gap and the curves give one under 2.5", "methods_and_checks": ["DFT, in supercells of 120 to 224 sites, with the screened hybrid HSE06, r²SCAN with 1/ε∞ of exact exchange (DD-r²SCAN), the middle-range hybrid HISS and plain r²SCAN. Each has its own band edges and its own curves, along the line between the two charges' minima. A small v is a vacancy. These missed their lab check: half of 16 in HSE06 were 0.12 to 2.3 eV where the measured activation energy is under 0.09, so a high one doesn't show that the real capture is slow."], "members": [{"member": "(+1/0)", "note": "+1 is never the stable charge. r²SCAN's rests on an extended curve.", "HSE06": 0.31, "DD-r²SCAN": 0.68}, {"member": "(0/-1)", "note": "-1 is never the stable charge. HSE06's, DD-r²SCAN's, HISS's and r²SCAN's rest on an extended curve."}, {"member": "(-1/-2)", "note": "-1 is never the stable charge. Its own record has further notes.", "HSE06": 0.23, "DD-r²SCAN": 0.05, "HISS": 0.11, "r²SCAN": 0.35}]}]}